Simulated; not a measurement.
{"formula": "MgNbRuGa", "space_group": "F-43m", "property": "spin–orbit splittings at the band edges", "method": {"name": "r²SCAN with spin–orbit coupling", "program": "dft", "known_error": "In our tests on 11 semiconductors with no atom heavier than tellurium, r²SCAN's split-off energies were typically 5% under the measured ones (in Carrier and Wei, arXiv:cond-mat/0403409), while its gaps are usually too narrow, and its spin splittings have had only one test against measurement (Sakano et al., arXiv:1205.3005)."}, "notes": ["The bands, and so the gap, were made self-consistent with spin–orbit coupling, with no atom moved.", "The remaining notes are on the crystal's structure and ground state.", "In an intermetallic compound, boride, carbide or silicide of a transition metal, the gap in r²SCAN can be too wide as well as too narrow."], "values": {"r²SCAN_gap_without_the_coupling_eV": 0.68, "r²SCAN_gap_with_the_coupling_eV": 0.67, "valence_top_at": "L", "conduction_bottom_at": "X", "valence_spin_splitting_meV": 0, "valence_spin_splitting_coefficient_α_eV_Å": "under 0.05", "conduction_spin_splitting_meV": 0, "conduction_spin_splitting_coefficient_α_eV_Å": 0.07}, "structure": {"cell": {"a": 6.258}, "sites": [["Mg", "4a", 0, 0, 0], ["Nb", "4c", 0.25, 0.25, 0.25], ["Ru", "4b", 0.5, 0.5, 0.5], ["Ga", "4d", 0.75, 0.75, 0.75]], "relaxed_in": "r²SCAN", "starting_structure": "a calculated one from the Open Quantum Materials Database"}, "ground_state": {"method": "r²SCAN", "program": "dft", "energy_above_hull_meV_per_atom": 102, "magnetic_order": "none"}, "notes_on_the_results": {"notes": ["Without the coupling, neither edge is a threefold level that lies clear of the other bands, so no split-off energy is given.", "Spins at the valence edge: the band's two branches lie within 1 meV of each other. Near L they have no splitting that is linear in k, or one with a coefficient under 0.05 eV Å. The fit gives about 0.015, which is too small to be resolved here.", "Spins at the conduction edge: the band's two branches lie within 1 meV of each other. Near X they part by 2αk, with a linear coefficient α of 0.07 eV Å across [1 0 0] and next to nothing along it. The spins turn the opposite way to k as k goes round the point, in Dresselhaus's pattern. Their component along any one axis makes up at most 50% of their squared length, with each direction of k weighted by its splitting squared. The points that are equivalent to it, or nearly, have other axes, and over them all the share is 33%. Rashba's pattern makes up 0% of the spins' squared length, with the same weights."]}, "run_times": {"this_property": ["r²SCAN+SOC single point with band energies (4 atoms, 6×6×6 k-mesh, with a search for the band edges over many further k-points): 10 s on 4 vCPUs (AMD EPYC)."]}}